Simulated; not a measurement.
{"formula": "WCo3", "space_group": "P6_3/mmc", "property": "core-level shift in X-ray photoemission", "of": {"line": "Co 2p", "reference": "CoTe₂, in space group 164"}, "method": {"name": "r²SCAN without spin–orbit coupling, with a core electron lifted to the Fermi level on one atom in a supercell of 64 atoms, and the valence electrons relaxed (ΔSCF). Our own script subtracts the reference crystal's result", "program": "VASP 6.6.1", "known_error": "Our only tests on magnets were ten lines of Fe, Co, Ni, NiO, Co₃Sn₂S₂, CuBi₂O₄ and VN (to which r²SCAN gives moments), of which divalent Cu's lay 1.5 eV below the measured one, and the others from 0.7 below to 0.4 above, while in ionic oxides without moments most lines were about 1 eV too high."}, "notes": ["A positive shift is a higher binding energy than the reference's. The initial-state part is from the level's depth in the ground state, and the screening part is positive where the hole is screened less well than in the reference. Satellites, vibrations and surfaces are left out.", "The level's depth is from the crystal's own cell, and the screening part from two runs of the supercell with the same settings, with the hole and without. There the hole's atom is a species of its own, and the others may have softer PAW files.", "The reference was calculated at its structure as relaxed in r²SCAN+rVV10.", "The remaining notes are on the crystal's structure and ground state.", "r²SCAN puts the magnetic metals Cr, Fe and Co too low in energy beside many of their compounds, so one that has been made can seem unstable, most of all where that element is among its competing phases.", "A non-collinear magnetic order, of which none was calculated, may be lower.", "r²SCAN can give a metal moments that are too large, or that the real one lacks, and can choose the wrong order."], "caution": "Some of these results are doubtful; see the notes after them.", "values": {"binding_energy_from_the_fermi_level_eV": 778.31, "binding_energy_shift_eV": 0.25, "initial_state_part_eV": 0.6, "screening_part_eV": -0.35, "counted_from": "the Fermi level", "reference_counted_from": "the Fermi level"}, "structure": {"cell": {"a": 5.071, "c": 4.131}, "sites": [["W", "2c", "1/3", "2/3", 0.25], ["Co", "6h", 0.8373, 0.6746, 0.25]], "relaxed_in": "r²SCAN", "starting_structure": "a measured one from the Crystallography Open Database"}, "ground_state": {"method": "r²SCAN", "program": "our DFT code", "energy_above_hull_meV_per_atom": 88, "magnetic_order": "antiferromagnetic"}, "notes_on_the_results": {"notes": ["The spins were started in the crystal's antiferromagnetic order. The reference, CoTe₂, is calculated with no moments allowed, so any shift includes what the moments themselves do. The calculated moment on Co, if it is real, would split the line into a multiplet. That is left out, since the level is averaged over both spins, so a spectrum's tallest peak may lie elsewhere. The hole changes its atom's valence moment from 1.2 to 0.2 μB. A real line then has satellites, and this is the energy of its best screened part.", "The remaining notes are on the crystal's structure and ground state.", "In its magnetic order, a distortion strains the crystal by up to 0.6% and shifts atoms by up to 0.01 Å, which is averaged out in the structure that is given."]}, "run_times": {"this_property": ["VASP, r²SCAN ground state with its core levels, 2 runs: 1.9 min (3 atoms, 3,600 k-points) and 33 min (16 atoms, 448 k-points, spin-polarised) on 16 vCPUs (AMD EPYC).", "VASP, r²SCAN ΔSCF core-level binding energy from a ground state and a core-hole run, 2 runs: 18 min (54 atoms, 25 k-points) and 2.6 h (64 atoms, 32 k-points, spin-polarised) on 16 vCPUs.", "Together these used 56 vCPU-hours.", "Its runs, timed or not, include those on its reference."]}}